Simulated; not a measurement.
{"formula": "Y3Co2In", "space_group": "P4/mmm", "property": "optical response and colour of a metal", "method": {"name": "r²SCAN", "program": "dft", "known_error": "In our tests on 21 metals, its reflectance near 633 nm missed the measured one by 4 percentage points in the median, but by 19 to 28 in copper, TiN and AuAl₂, and in an earlier test by 38 in VN."}, "notes": ["The spectrum is that of independent particles, without local fields or spin–orbit coupling. The free electrons' damping isn't calculated, but taken as 0.1 eV. The transitions between bands are smeared by 0.1 eV, and their lifetimes, which would smooth peaks and dips, are left out.", "A reflectance is a flat surface's at normal incidence, and the colour is that of its mirror reflection in daylight. They and ε are means over polarisations. The film is free-standing and has that mean ε, and the sunlight is AM1.5G. The sphere is far smaller than the wavelength, and a value for a range is a mean over photon energy.", "These are the figures of the magnetic order that is given, and can change much with that order. The plasma energy and colour can be far off if the moments are false.", "The lowest plasmon is taken as the first energy at which ε₁ rises through zero with an ε₂ under 2, or under 5 if that zero is sharp. The strongest peak of energy loss can lie far higher. Over 8 eV ε₁ often grazes zero, so the plasmon can be many eV wide, and another zero could have counted. Its energy hasn't been tested against measurement.", "The remaining notes are on the crystal's structure and ground state.", "r²SCAN puts the magnetic metals Cr, Fe and Co too low in energy beside many of their compounds, so one that has been made can seem unstable, most of all where that element is among its competing phases.", "r²SCAN can give a metal moments that are too large, or that the real one lacks, and can choose the wrong order."], "structure": {"cell": {"a": 3.465, "c": 10.997}, "sites": [["Y", "1a", 0, 0, 0], ["Y", "2g", 0, 0, 0.3025], ["Co", "2h", 0.5, 0.5, 0.1587], ["In", "1d", 0.5, 0.5, 0.5]], "relaxed_in": "r²SCAN", "starting_structure": "a guess, made by putting other elements into a known structure and scaling its cell"}, "values": {"unscreened_plasma_energy_of_free_electrons_eV": 3.77, "least_unscreened_plasma_energy_over_polarisations_eV": 3.04, "polarisation_of_plasmon_and_onset": "across c", "lowest_plasmon_eV": 12.59, "interband_onset_eV": null, "reflectance_percent": {"450 nm": 50, "550 nm": 49, "633 nm": 48, "650 nm": 49}, "permittivity_at_633_nm": {"ε1": 6.9, "ε2": 19}, "interband_ε2": {"0.5 eV": 23, "0.75 eV": 26, "1 eV": 14, "1.25 eV": 13, "1.5 eV": 14, "2 eV": 18, "3 eV": 18, "5 eV": 7.5}, "colour_CIELAB": {"L*": 75, "a*": 1, "b*": -1, "C*": 2}, "sunlight_absorbed_by_an_opaque_piece_percent": 50, "daylight_through_a_10_nm_film_percent": 24, "width_of_hyperbolic_range_eV": 0.0, "absorption_of_a_small_sphere_in_water_um2_per_um3": {"400 to 700 nm": 12, "700 to 1350 nm": 6.6}, "mean_interband_ε2_from_800_to_2500_nm": 18}, "ground_state": {"method": "r²SCAN", "program": "dft", "energy_above_hull_meV_per_atom": 36, "magnetic_order": "ferromagnetic"}, "notes_on_the_results": {"notes": ["The free electrons' plasma energy is 3.77 eV (4.1 across c and 3.0 along c). The plasmon is given for light polarised across c, where the crystal conducts best. That polarisation's ε₁ first rises through zero at 1.12 eV, but with an ε₂ of 12 that is too damped to count as a plasmon. The lowest zero that is sharp, or has little loss, is the plasmon at 12.59 eV.", "Up to 8 eV, the mean ε₂ of the transitions between bands has local peaks of 32 at 0.6 eV and 19 at 1.9 eV. For light polarised across c, the ε₂ of the transitions between bands is already over 1 at 0.3 eV, the lowest energy that is looked at, so no onset is given. A clear window, in which it stays under 1 just above the plasmon, is looked for only where the plasmon lies under 5 eV.", "Between 0.5 and 5 eV, a small sphere of it in water absorbs with its most prominent peak at 1.14 eV, where its cross-section for each volume is 7.6 μm² per μm³ and ε is 0.54 + 12i for the polarisation that absorbs most. By 5 eV that cross-section has risen further, to 71. The sphere's plasmon needs ε₁ near −3.5 and a small ε₂.", "From 0.44 eV to 0.72 eV, ε₁ is negative for one polarisation and positive for another, and that is the widest of several such stretches. But to count as hyperbolic it has to be larger in size than ε₂ in both, and no such range is 0.05 eV wide. Within that stretch it comes nearest at 0.52 eV, where ε is −33 + 36i across c and 18 + 33i along c."]}, "run_times": {"this_property": ["r²SCAN single point with independent-particle optics (6 atoms, 784 k-points, 196-point k-mesh for the optics, 106 bands, k·p interpolation between the k-points, spin-polarised): 67 s on 4 vCPUs (AMD EPYC)."]}}